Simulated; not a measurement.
{"formula": "Ag2CdGeS4", "space_group": "Pmn2_1", "property": "point defect", "of": {"defect": "Sb on Ge's site"}, "method": {"name": "r²SCAN supercell at one k-point, searched from several starting structures in PBEsol, corrected for its size, and set against HSE06's band edges", "program": "VASP 6.6.1, with our DFT code for the band edges and the permittivity, and pydefect 0.10.1 for the correction", "known_error": "Twenty donors' levels were 0.15 eV from measured ones on average, but the seven deeper than 0.1 eV were 0.4 off and the worst 1.4; formation energies were 0.5 eV off for Schottky and Frenkel pairs, nearly all in halides, and a like calculation of neutral oxygen vacancies was 0.8 eV off."}, "notes": ["Charges from +1 to −1 were calculated, in a supercell of 48 atoms whose images lie 9.7 Å apart. There, at one mean-value k-point, away from Γ, VASP relaxed nine defect structures with PBEsol, and then, with r²SCAN, the best at each charge that the defect held. A relaxation stops, often at its first step in the second functional, once it is predicted to gain under 4 meV more in the first or 8 meV in the second, and that gain is counted. One that runs out of steps may have up to 50 meV left. The size correction (after Kumagai and Oba) uses a static permittivity of 8.6 to 9.6 by axis.", "The remaining notes are on the crystal's structure and ground state.", "r²SCAN puts Cu's and Ag's filled d levels too high, so such a compound's gap is typically 0.6 to 1.1 eV too narrow, and can close."], "caution": "Some of these results are doubtful; see the notes after them.", "values": {"host_band_gap_eV": 1.76, "stable_charges": [1, 0, -1], "transition_levels": [{"charges": "+1/0", "above_valence_band_eV": 1.15, "below_conduction_band_eV": 0.61}, {"charges": "0/-1", "above_valence_band_eV": 1.35, "below_conduction_band_eV": 0.41}], "formation_energy_with_fermi_level_at_valence_band_top_eV": {"+1": -0.19, "0": 0.95, "-1": 2.3}, "formation_energy_with_fermi_level_in_mid_gap_eV": 0.69, "growth_for_these_energies": {"favours_the_defect": "most", "chemical_potentials_from_elements_at_0_K_eV": {"Sb": -0.81, "Ge": -1.46}, "in_equilibrium_with": ["solid CdS from the Materials Project", "solid AgS₂ (structure by analogy)", "solid Ag₈GeS₆ from the Materials Project", "solid AgSbS₂ from the Materials Project"]}, "unpaired_electrons": {"+1": 0, "0": 1, "-1": 0}, "capture_of_a_carrier": {"charge_before": 0, "captures": "hole", "zero_phonon_line_eV": 1.15, "relaxation_energy_eV": 0.45, "mean_phonon_energy_meV": 31, "huang_rhys_factor": 14.5, "classical_barrier_to_nonradiative_capture_eV": 0.27, "emission_peak_if_radiative_eV": 0.7, "emission_width_at_300_K_eV": 0.38}}, "structure": {"cell": {"a": 7.79, "b": 7.096, "c": 6.656}, "sites": [["Ag", "4b", 0.242, 0.1725, 0], ["Cd", "2a", 0, 0.3583, 0.4812], ["Ge", "2a", 0, 0.6734, 0.9847], ["S", "2a", 0, 0.3809, 0.8657], ["S", "2a", 0, 0.68, 0.319], ["S", "4b", 0.2317, 0.8308, 0.8778]], "relaxed_in": "r²SCAN", "starting_structure": "a calculated one from the Materials Project"}, "ground_state": {"method": "r²SCAN", "program": "our DFT code", "energy_above_hull_meV_per_atom": 0, "magnetic_order": "none"}, "notes_on_the_results": {"notes": ["Aligned by the mean electrostatic potential, HSE06's valence-band top lies 0.47 eV below r²SCAN's, and its conduction-band bottom 0.22 eV above r²SCAN's, whose gap is 1.07 eV with the supercell's settings. Unless it is said below, a deep level stays put while those edges move, so its depth changes by that edge's shift.", "At a charge of +1, it has 4 S at 2.37 Å, where Ge had 4 S at 2.23 Å. At a charge of 0, with one unpaired electron and 84% of the atoms' spin on four S and one Sb, it has 4 S at 2.49 to 2.51 Å, where Ge had 4 S at 2.23 Å. At a charge of −1, it has 4 S at 2.53 to 2.62 Å, where Ge had 4 S at 2.23 Å, and lies 0.5 Å off the site.", "At a charge of 0 the defect can capture a hole from the valence-band top, which frees 1.15 eV. The atoms then move, by 2.8 amu^½ Å in mass-weighted distance, and give 0.45 eV to phonons, so the emission peaks at 0.70 eV. Of that relaxation, 0.07 eV is the correction for the cell's size, mostly for the ions' polarisation beyond it. The motion and its forces are only those within the cell. By the forces that set off that motion, the phonons' mean energy is 31 meV, and so the Huang–Rhys factor is 14. That makes the band 0.28 eV wide at half its height in the cold, and 0.38 eV at 300 K. The two states' parabolas cross 0.27 eV up, which is the classical barrier to capture without light. Any error in HSE06's gap passes into these energies. Stiff modes rule the phonons' mean energy, so the Huang–Rhys factor is a lower bound. In our tests in GaN, this method's emission peaks were 0.15 to 0.9 eV too low.", "These further numbers aren't settled. At a charge of 0 the search for a trapped electron found one that is bound by 0.71 eV, but only 18% of it lies on its leading atom. The distortion that traps the electron costs 0.40 eV, so that its light would peak at 0.64 eV.", "With the Fermi level less than 0.19 eV above the valence-band top its energy is below zero, so it would form until it had pushed the Fermi level back.", "The charge 0 is stable by only 0.10 eV, which is within this method's error, so it may not be stable at all. Only the nearest neighbours are listed, so longer bonds may be left out.", "Another form of this crystal is 3 meV per atom lower, so this one may be unstable to a distortion that this supercell can't hold."]}, "run_times": {"this_property": ["Our DFT code, r²SCAN single point (16 atoms, 36 k-points): 12 s on 4 vCPUs (AMD EPYC).", "Our DFT code, HSE06 single point (16 atoms, 54 k-points): 1.9 min on 16 vCPUs (AMD EPYC).", "Our DFT code, r²SCAN single point with band energies (16 atoms, 54 k-points, bands at 4 k-points): 22 s on 4 vCPUs (AMD EPYC).", "Our DFT code, r²SCAN DFPT Γ-point phonons, permittivity and Born charges with their ground state (16 atoms, 72 k-points, 294-point k-mesh for the density and further k-points of its own for the field's response): 6.5 min on 16 vCPUs (Intel Xeon).", "pydefect, finite-size charge corrections, 17 runs: 2 to 3 s each on 4 vCPUs, summing to 37 s.", "Its runs, timed or not, include those on the perfect crystal, and any on an element, but not those behind its hull of competing phases."]}}